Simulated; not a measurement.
{"material": "amorphous Sn₅₇In₄₃ oxide", "nominal_atomic_percent": {"In": 15.44, "O": 64.09, "Sn": 20.47}, "how_its_cells_were_made": "The learned potential PET-MAD-S 1.6 cooled 6 melts of about 103 atoms (starting temperature 3400 to 4000 K) at 75 to 250 K/ps, with its pressure corrected to DFT's, to 45% of their starting temperature, and then to 300 K in a few ps. VASP, in r²SCAN+rVV10 without spin, then relaxed each glass's atoms and volume at 0 K. Springs kept the hot anions from pairing. So fast a quench leaves more disorder than a real glass has, and the composition may really crystallise or unmix.", "cell": "Number 2 of 6. One cell's values scatter about the glass's.", "atoms_in_the_cell": {"In": 16, "O": 66, "Sn": 21}, "structure": {"method": "A learned potential's quench, last relaxed in r²SCAN+rVV10 by our DFT code.", "cubic_cell_side_angstrom": 10.946, "positions_angstrom": {"In": [[3.61, 8.99, 5.28], [0.84, 6.73, 5.2], [8.8, 4.75, 4.03], [6.83, 5.97, 1.5], [10.66, 5.86, 1.33], [1.32, 9.96, 7.22], [0.06, 0.8, 10.02], [6.54, 7.61, 9.06], [1.21, 8.6, 2.46], [5.6, 3.16, 3.28], [8.95, 4.68, 7.11], [0.55, 2.95, 2.13], [4.71, 8.43, 1.0], [5.29, 1.64, 6.39], [5.69, 4.19, 9.26], [6.64, 9.61, 6.36]], "O": [[2.24, 10.72, 5.53], [6.89, 10.8, 1.57], [2.48, 5.46, 7.53], [7.45, 5.0, 5.76], [10.72, 3.58, 7.73], [8.74, 9.98, 7.41], [4.72, 5.78, 5.09], [1.5, 10.57, 10.94], [6.47, 9.82, 8.87], [10.25, 4.56, 10.42], [4.45, 3.38, 7.68], [6.98, 4.59, 10.89], [4.44, 10.8, 10.81], [2.29, 2.16, 1.14], [7.99, 6.94, 3.91], [2.26, 5.12, 4.6], [8.57, 7.72, 9.46], [1.31, 0.9, 8.39], [6.59, 1.53, 9.46], [5.06, 10.85, 5.15], [0.0, 9.16, 8.69], [4.55, 2.99, 5.05], [2.69, 7.7, 3.72], [4.57, 2.75, 10.55], [7.71, 3.91, 8.55], [1.69, 10.71, 2.64], [10.22, 6.2, 7.94], [9.95, 7.82, 5.8], [2.13, 2.91, 6.52], [7.39, 7.64, 6.99], [2.59, 9.21, 8.76], [7.22, 0.92, 6.77], [9.09, 9.42, 2.13], [10.56, 0.9, 5.95], [4.09, 5.35, 10.4], [4.08, 0.79, 7.93], [1.95, 8.07, 6.34], [9.68, 0.94, 3.39], [7.93, 10.03, 4.63], [8.96, 10.43, 10.62], [4.55, 8.07, 9.81], [5.66, 8.37, 4.74], [5.38, 6.07, 8.17], [9.07, 2.97, 5.43], [10.56, 4.97, 5.36], [4.73, 9.01, 7.13], [9.33, 1.76, 9.21], [4.3, 9.9, 2.45], [1.04, 2.35, 4.07], [1.56, 4.83, 1.44], [6.96, 4.6, 3.04], [1.97, 3.56, 9.64], [6.71, 7.98, 0.37], [2.59, 8.32, 0.87], [5.05, 6.81, 2.23], [8.76, 6.63, 1.24], [0.08, 9.45, 4.12], [10.86, 8.04, 0.56], [6.92, 1.57, 3.98], [1.62, 6.64, 9.68], [4.06, 4.28, 2.31], [4.87, 1.47, 2.14], [10.84, 7.06, 3.22], [7.78, 2.17, 0.86], [9.89, 4.19, 2.38], [10.43, 1.62, 0.88]], "Sn": [[8.57, 1.04, 5.13], [2.76, 2.25, 8.32], [9.28, 8.48, 3.97], [9.47, 8.1, 7.71], [3.52, 6.56, 8.89], [7.98, 0.29, 8.78], [5.9, 1.35, 0.35], [4.43, 9.98, 8.87], [3.14, 3.92, 0.5], [8.87, 0.52, 1.59], [3.01, 0.29, 1.29], [0.2, 3.01, 5.82], [8.57, 3.4, 10.31], [8.76, 8.43, 0.39], [0.64, 5.01, 8.87], [5.87, 10.86, 3.33], [3.61, 5.97, 3.32], [3.5, 4.4, 6.06], [0.74, 0.35, 4.3], [6.54, 6.69, 5.33], [1.34, 8.64, 10.23]]}}, "density": {"method": "The volume that VASP's r²SCAN+rVV10 gave after the learned potential's quench.", "known_error": "It was 4% from the measured density (root mean square) in 45 oxide glasses and dense films.", "g_per_cm3": 6.82}, "thermal_conductivity": {"method": "Calculated by the harmonic theory of Allen and Feldman, in r²SCAN+rVV10 without spin, by our plane-wave PAW DFT code. That relaxed the cell's atoms again at its volume, to 0.003 eV/Å, and found its force constants by perturbation theory, at 500 eV and Γ. They were interpolated to 4×4×4 wavevectors, with the long-ranged forces of the Born charges. A mode's diffusivity sums its couplings to the others by the heat flux, and we gave that sum's delta function a Gaussian's standard deviation of 1 meV, which is four spacings of the lower half of the modes. The modes have Bose–Einstein statistics, and the structure is frozen at every temperature. Anharmonicity, the long free paths of sound waves, any electrons' heat and a film's interfaces are left out.", "known_error": "It usually reads low, and it failed its check on films. For about 55 bulk oxide glasses at room temperature, it gave a median 0.8 of the measured value, and 0.65 to 1.1 for eight in ten. About a quarter of those were measured as diffusivities, which we multiplied by our own heat capacities. For 19 oxide and nitride films the median was 0.8 too, but that range was 0.5 to 1.6, and it predicted the changes between one laboratory's films no better than assuming none. In–Zn and In–Ga–Zn oxides read 0.45 to 0.75, and no oxide of Hf or Zr could be checked. Other temperatures are nearly unchecked, and the cold values can be much lower still, as Si₃N₄'s was at 100 K.", "at_300_k_w_per_m_k": 0.843, "along_x_y_and_z_at_300_k_w_per_m_k": [0.893, 0.796, 0.839], "by_temperature_w_per_m_k": {"100 K": 0.458, "150 K": 0.609, "200 K": 0.715, "250 K": 0.79, "300 K": 0.843, "400 K": 0.908, "500 K": 0.944, "600 K": 0.965}}, "dielectric_response": {"method": "Perturbation theory in r²SCAN+rVV10 by our DFT code, on a shifted 2×2×2 mesh, with the ions' part from the harmonic modes at Γ. One soft mode can dominate that part in a cell.", "known_error": "These weren't themselves checked against measurements. In 356 oxide cells both constants were a median 2% above those of a method in VASP, whose static constant erred by about 25% against measured oxides. That one was 1.6 to 1.8 times too high for five of nine films with much La or Zr, and only 0.4 to 0.6 of the four highest measured constants, those of Nb₂O₅, SrTa₂O₆, LaLuO₃ and a bismuth borate.", "electronic_dielectric_constant": 4.41, "static_dielectric_constant": 15.6, "mean_born_charges_e": {"In": 3.33, "O": -2.12, "Sn": 4.11}}, "notes_on_the_results": {"remarks": ["1 of the 6 melts showed Bragg peaks at first, and ended amorphous only when cooled again, faster."]}, "run_times": ["r²SCAN+rVV10 relaxation, perturbation theory with a field and Allen–Feldman sums in our DFT code (103 atoms): 689 s on 16 vCPUs (AMD EPYC)."]}